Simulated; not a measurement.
{"formula": "PbYbCuSe3", "space_group": "Cmcm", "property": "Bader charges", "method": {"name": "r²SCAN, with Bader's analysis of the density", "program": "our DFT code", "known_error": "In our tests on over 100 crystals, our DFT code's and VASP's mean charges of an element differed by 0.01 e in the median, and by about 0.3 e at most, in perchlorates, where our DFT code's match a calculation with all the electrons."}, "notes": ["A Bader charge is not an oxidation state: in a salt it's usually smaller, and in an alloy it also counts how the atoms share the space.", "Our own script averages the atoms' charges, and gives any maximum of the density on a bond between two like atoms of a non-metal or metalloid to those atoms.", "Electrons between the atoms, as in an electride, count as an atom's unless the density has a maximum there.", "The values leave out spin–orbit coupling.", "The remaining notes are on the crystal's structure and ground state.", "r²SCAN binds trivalent Yb too weakly, by about 0.6 eV for each Yb atom beyond its usual error, and divalent YbCl₂ by 0.4, in our tests against measurement. It also puts Yb's filled 4f levels too high, which narrows the gap of a compound of divalent Yb or closes it.", "r²SCAN can give a metal moments that are too large, or that the real one lacks, and can choose the wrong order."], "caution": "The crystal's structure or ground state is in some doubt; see the notes after the results.", "values": {"mean_charges_e": {"Pb": 1.06, "Yb": 1.7, "Cu": 0.34, "Se": -1.03}, "mean_basin_volumes_Å3": {"Pb": 25.0, "Yb": 15.2, "Cu": 14.0, "Se": 30.2}}, "structure": {"cell": {"a": 4.014, "b": 13.619, "c": 10.598}, "sites": [["Pb", "4c", 0, 0.2403, 0.25], ["Yb", "4a", 0, 0, 0], ["Cu", "4c", 0, 0.5283, 0.25], ["Se", "4c", 0, 0.9232, 0.25], ["Se", "8f", 0, 0.3608, 0.5691]], "relaxed_in": "r²SCAN", "starting_structure": "a calculated one from the Materials Project"}, "ground_state": {"method": "r²SCAN", "program": "our DFT code", "energy_above_hull_meV_per_atom": 13, "magnetic_order": "antiferromagnetic"}, "notes_on_the_results": {"notes": ["The remaining notes are on the crystal's structure and ground state.", "In its magnetic order, a distortion shifts atoms by up to 0.04 Å, which is averaged out in the structure that is given.", "With an open 4f shell on Yb, the crystal may really have a gap: in our tests r²SCAN left none in NaYbS₂, to which HSE06 gave 2.2 eV.", "Spin–orbit coupling takes the ground state's density of states at the Fermi level from 0.57 to 0.70 per eV per atom."]}, "run_times": {"this_property": ["Our DFT code, r²SCAN single point with Bader charges (24 atoms, 144 k-points, spin-polarised): 7.7 min on 16 vCPUs (AMD EPYC)."]}}